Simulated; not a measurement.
{"formula": "SmRh3B", "space_group": "Pm-3m", "property": "magnetic moments under pressure", "method": {"name": "r²SCAN, from cells of slightly less and more volume with the shape and atoms relaxed, at 0 K", "program": "our DFT code", "known_error": "In our tests of r²SCAN on three strongly magnetic metals, the net moment's fall with pressure was within 12% of the measured one in two of them, but three times too small in YFe₂, and in 29 crystals whose d ln m/d ln V was 1 or more, another meta-GGA found no magnetic order in half, and typically differed by a factor of two in the rest; none of those tests used our PAW files with 4f in the core."}, "notes": ["The remaining notes are on the crystal's structure and ground state.", "Sm is calculated as trivalent, with its 4f electrons held in the core, so their moment and levels are left out. Its PAW file is pslibrary's, regenerated with an added f projector that was set by agreement with VASP."], "caution": "The crystal's structure or ground state is in some doubt; see the notes after the results.", "structure": {"cell": {"a": 4.204}, "sites": [["Sm", "1a", 0, 0, 0], ["Rh", "3c", 0, 0.5, 0.5], ["B", "1b", 0.5, 0.5, 0.5]], "relaxed_in": "r²SCAN", "starting_structure": "a measured one from the Crystallography Open Database"}, "values": {"log_moment_slope_with_log_volume": 5.46, "hydrostatic_bulk_modulus_GPa": 190}, "ground_state": {"method": "r²SCAN", "program": "our DFT code", "energy_above_hull_meV_per_atom": 0, "magnetic_order_without_4f_moments": "ferromagnetic", "kind_of_order_is_decided_in_this_method": false}, "notes_on_the_results": {"notes": ["With 2% less and more volume (steps of 0.02 in ln V), and the shape and atoms relaxed, in the same magnetic order, the pressure changes by +3.97 and −3.63 GPa, which is a bulk modulus of 190 GPa.", "The integral of the spin density's size, which is 0.17 μB per atom, changes by −11.53% when squeezed and by +10.33% when stretched, so d ln m/d ln V is 5.46. The net moment changes by −0.062 and +0.053 μB per formula unit.", "The remaining notes are on the crystal's structure and ground state.", "The magnetic order is undecided, since the lowest states are too close to rank with confidence. DFT often gives a metal weak moments, outside its 4f shells, that the real one lacks, so this one's may not be real. In the real crystal, ordered 4f spins can induce such weak moments, and set their order."]}, "run_times": {"this_property": ["Our DFT code, r²SCAN relaxation in a fixed cell, 3 runs (5 atoms, 1,372 k-points, spin-polarised, 1 step): 3 to 8 s each on 16 vCPUs (AMD EPYC), summing to 18 s."]}}